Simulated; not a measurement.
{"formula": "Ca2GeSe3", "space_group": "Immm", "property": "electric field gradients and quadrupole couplings", "method": {"name": "r²SCAN+rVV10", "program": "dft", "known_error": "In our tests on 74 crystals, 83 quadrupole couplings of various elements lay typically 10% from the measured ones, and within 25% four times in five, though small ones can be far off."}, "notes": ["The gradients are for atoms at rest. Vzz is the tensor's principal value of largest size. A coupling is the size of eQVzz/h, for the isotope's tabulated quadrupole moment Q (Stone, IAEA, INDC(NDS)-0833, 2021). A site's number counts its element's sites in the structure's order.", "The remaining notes are on the crystal's structure and ground state.", "The gap in r²SCAN+rVV10 is typically 20 to 30% too narrow, by our tests."], "structure": {"cell": {"a": 4.121, "b": 5.812, "c": 12.395}, "sites": [["Ca", "4i", 0, 0, 0.3336], ["Ge", "2a", 0, 0, 0], ["Se", "2d", 0.5, 0, 0.5], ["Se", "4j", 0.5, 0, 0.1613]], "relaxed_in": "r²SCAN+rVV10", "starting_structure": "a calculated one from the Alexandria database"}, "values": {"sites": {"Ca": {"Vzz_1e21_V_per_m2": -0.48, "asymmetry": 0.32, "Vzz_axis": "along b (towards a neighbouring Se)", "isotope": "43Ca", "quadrupole_coupling_size_MHz": 0.477, "highest_NQR_line_MHz": 0.101}, "Ge": {"Vzz_1e21_V_per_m2": -0.95, "asymmetry": 0.7, "isotope": "73Ge", "quadrupole_coupling_size_MHz": 4.5, "highest_NQR_line_MHz": 0.719}, "Se1": {"Vzz_1e21_V_per_m2": 20.6, "asymmetry": 0.06}, "Se2": {"Vzz_1e21_V_per_m2": -9.9, "asymmetry": 0.04}}}, "ground_state": {"method": "r²SCAN+rVV10", "program": "dft", "energy_above_hull_meV_per_atom": 68, "magnetic_order": "none"}, "run_times": {"this_property": ["r²SCAN+rVV10 single point with electric field gradients (6 atoms, 243 k-points): 11 s on 4 vCPUs (AMD EPYC)."]}}